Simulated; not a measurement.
{"formula": "RbTl2Zn2F7", "space_group": "I4/mmm", "property": "lattice thermal conductivity", "of": {"temperature_K": 600}, "method": {"name": "the phonons' Boltzmann equation by relaxation times, with three-phonon and isotope scattering, and wave-like tunnelling between branches, on forces from r²SCAN", "program": "The DFT code and phono3py 4.13, with our own scripts for the force constants", "known_error": "In our tests near 300 K, some in PBEsol, crystals that were too anharmonic for this method or had imaginary modes came out at 0.3 to 4 times the measured value."}, "notes": ["The crystal is taken as perfectly ordered, and any mixing of its elements on one kind of site, as in a solid solution, would usually lower the conductivity, and greatly if their masses differ widely.", "An element's sites are numbered in the order in which the structure lists them.", "Wavevectors q are in the reciprocal axes of the conventional cell.", "The vibrations are calculated without spin–orbit coupling, which can shift them with such heavy atoms.", "The remaining notes are on the crystal's structure and ground state.", "Without spin–orbit coupling, the gap in r²SCAN of a halide of Tl or Pb is typically about 10% too narrow.", "With spin–orbit coupling a gap in r²SCAN is usually too narrow, so it needn't be nearer the real one than the gap without."], "caution": "Some of these results are doubtful; see the notes after them.", "structure": {"cell": {"a": 4.105, "c": 22.164}, "sites": [["Rb", "2a", 0, 0, 0], ["Tl", "4e", 0, 0, 0.1857], ["Zn", "4e", 0, 0, 0.4071], ["F", "2b", 0, 0, 0.5], ["F", "4e", 0, 0, 0.3174], ["F", "8g", 0, 0.5, 0.0926]], "relaxed_in": "r²SCAN", "starting_structure": "a calculated one, made by putting other elements into a structure from the Materials Project or the Crystallography Open Database and relaxing it with the learned potential PET-OMat"}, "values": {"conductivity_W_per_m_K": null}, "ground_state": {"method": "r²SCAN", "program": "dft", "energy_above_hull_meV_per_atom": 0, "magnetic_order": "none"}, "notes_on_the_results": {"notes": ["The conductivity isn't settled, since the fitted force constants give imaginary phonons, among them one of 12i cm⁻¹ at the zone-boundary point q = (0, 0, 1) (in the Brillouin zone of I4/mmm), moving the atoms mostly perpendicular to c, with 37% of its kinetic energy on F (18% on F3 and 15% on F2), 26% on Zn, 20% on Tl and 18% on Rb, so the crystal may be unstable at 0 K in this method, though the error from the fit or the k-points can be as large in a soft mode.", "With the imaginary modes simply left out, phono3py gives 0.82 W/(m K) at 600 K, as a mean over directions, with principal values from 0.51 to 0.98. That is by relaxation times and tunnelling, and without four-phonon scattering. It may be far off, and counts as no value. In our test in DFT, five real crystals with modes of up to 110i cm⁻¹ came out at 0.3 to 1.9 times their measured conductivities.", "Its harmonic spectrum, by frozen waves, leaves it unsettled whether any mode is imaginary. The lowest came out at 6i cm⁻¹ at the zone-boundary point q = (0, 0, 1)."]}, "run_times": {"this_property": ["Drawing of randomly displaced supercells: 1 s on 4 vCPUs (AMD EPYC).", "r²SCAN single point, 48 runs: from 7 s (48 atoms, 12 k-points) to 39 s (60 atoms, 10 k-points) on 16 vCPUs, summing to 12 min.", "r²SCAN single point, 32 runs: from 18 s (36 atoms, 6 k-points) to 48 s (36 atoms, 12 k-points) on 4 vCPUs (Intel Xeon), summing to 17 min.", "r²SCAN DFPT permittivity and Born charges with their ground state (12 atoms, 49 k-points, further k-points of its own for the field's response): 32 s on 4 vCPUs (Intel Xeon).", "phono3py, harmonic phonons, after a fit of force constants to given forces (12 atoms, 726 q-points): 51 s on 16 vCPUs (AMD EPYC).", "phono3py, phonon Boltzmann transport by relaxation times with three-phonon scattering, after a fit of force constants to given forces (12 atoms, 726 q-points): 2.3 min on 16 vCPUs (AMD EPYC).", "Together these used 5.3 vCPU-hours."]}}